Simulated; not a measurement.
{"formula": "Rb3Sc2PaTe6", "space_group": "C2/m", "property": "Bader charges", "method": {"name": "r²SCAN+rVV10, with Bader's analysis of the density", "program": "our DFT code", "known_error": "In our tests on over 100 crystals, our DFT code's and VASP's mean charges of an element differed by 0.01 e in the median, and by about 0.3 e at most, in perchlorates, where our DFT code's match a calculation with all the electrons."}, "notes": ["A Bader charge is not an oxidation state: in a salt it's usually smaller, and in an alloy it also counts how the atoms share the space.", "Our own script averages the atoms' charges, and gives any maximum of the density on a bond between two like atoms of a non-metal or metalloid to those atoms.", "Electrons between the atoms, as in an electride, count as an atom's unless the density has a maximum there.", "The values leave out spin–orbit coupling.", "The remaining notes are on the crystal's structure and ground state.", "Few compounds of Pa have been made, so a missing competing phase is likelier than usual.", "A partly filled 5f shell has several states in r²SCAN, and a calculation can end in one that is up to 0.1 eV per atom above the lowest, with another gap and another ranking of the magnetic orders. In our tests, r²SCAN's volumes for metals with moments on uranium, plutonium or americium ran from 6% too small to 15% too large.", "The ground state's moments on protactinium are the spins alone, without the orbital moments that spin–orbit coupling brings. The real moments on protactinium, and their order, may be quite different, and in many such metals they vanish.", "DFT can miss strong correlation in the 5f bands of protactinium, so the real states at the Fermi level may be quite different.", "r²SCAN+rVV10 can give a metal moments that are too large, or that the real one lacks, and can choose the wrong order."], "values": {"mean_charges_e": {"Rb": 0.76, "Sc": 1.68, "Pa": 1.86, "Te": -1.25}, "mean_basin_volumes_Å3": {"Rb": 29.3, "Sc": 12.6, "Pa": 24.0, "Te": 47.3}}, "structure": {"cell": {"a": 7.595, "b": 13.121, "c": 8.815, "beta": 106.69}, "sites": [["Rb", "2a", 0, 0, 0], ["Rb", "4g", 0, 0.338, 0], ["Sc", "4h", 0, 0.1679, 0.5], ["Pa", "2d", 0, 0.5, 0.5], ["Te", "4i", 0.2181, 0, 0.6959], ["Te", "8j", 0.2398, 0.3268, 0.6982]], "relaxed_in": "r²SCAN+rVV10", "starting_structure": "a calculated one from the Alexandria database"}, "ground_state": {"method": "r²SCAN+rVV10", "program": "our DFT code", "energy_above_hull_meV_per_atom": 19, "magnetic_order": "antiferromagnetic"}, "run_times": {"this_property": ["Our DFT code, r²SCAN+rVV10 single point with Bader charges (24 atoms, 120 k-points, spin-polarised): 6.4 min on 16 vCPUs (Intel Xeon)."]}}